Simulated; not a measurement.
{"formula": "NbCrMnGa", "space_group": "F-43m", "property": "relaxed structure and formation energy", "method": {"name": "r²SCAN", "program": "dft", "known_error": "On magnetic metals in our tests, it missed measured formation enthalpies by 0.08 eV per atom and volumes by 2% on average. Its competing phases and elements may have used any of our builds. Put on one zero, their energies agreed within 0.13 meV per atom in nine of ten, but about one magnetic run in fifty ended in another state."}, "notes": ["A learned potential took the relaxation's first steps, and DFT finished it. No distortion of lower symmetry was looked for, except any that an order of spins or orbitals brings, so the crystal may be unstable against one.", "The hull is built from a list of measured and predicted phases of these elements, in the same method. Most of those were relaxed by a learned potential and then loosely by DFT, which in a few left the potential's cell as it was.", "In our tests the cohesive energies of 22 transition metals missed by 0.4 eV per atom on average, and a compound carries its elements' errors in proportion.", "Our list of phases has no other structure of this formula, so none was compared.", "r²SCAN puts the magnetic metals Cr, Fe and Co too low in energy beside many of their compounds, so one that has been made can seem unstable, most of all where that element is among its competing phases. In our tests, the formation energies of CoSb, Co₂P, Zr₂Co, HfCo₂, FeGe, FeSi and Cr₃Si lay about 0.1 to 0.2 eV per atom above measured ones, but those of Pt's alloys with Cr or Fe (CrPt₃, FePt, FePt₃ and Fe₃Pt) lay about as far below.", "r²SCAN can give a metal moments that are too large, or that the real one lacks, and can choose the wrong order."], "caution": "Some of these results are doubtful; see the notes after them.", "structure": {"cell": {"a": 6.044}, "sites": [["Nb", "4a", 0, 0, 0], ["Cr", "4c", 0.25, 0.25, 0.25], ["Mn", "4d", 0.75, 0.75, 0.75], ["Ga", "4b", 0.5, 0.5, 0.5]], "relaxed_in": "r²SCAN", "before_relaxation": {"source": "a calculated one from the Open Quantum Materials Database", "space_group": "F-43m", "cell": {"a": 6.066}, "sites": [["Nb", "4a", 0, 0, 0], ["Cr", "4c", 0.25, 0.25, 0.25], ["Mn", "4d", 0.75, 0.75, 0.75], ["Ga", "4b", 0.5, 0.5, 0.5]]}}, "values": {"formation_energy_eV_per_atom": -0.118, "energy_above_hull_meV_per_atom": 126, "cohesive_energy_eV_per_atom": 4.12, "band_gap_eV": 0.0, "states_at_fermi_level_per_eV_per_atom": 0.02, "unenhanced_sommerfeld_coefficient_mJ_per_K2_per_mol_of_atoms": 0.06, "density_g_per_cm3": 8.11, "volume_Å3_per_atom": 13.8, "magnetic_order": "ferrimagnetic", "kind_of_order_is_decided_in_this_method": true, "net_moment_μB_per_formula_unit": 3.0, "dimensions_of_bonding": 3, "is_polar": false, "nearest_neighbours_Å": {"Cr–Ga": 2.62, "Mn–Ga": 2.62, "Nb–Cr": 2.62}, "neighbours": {"Nb": "4 Cr at 2.62 Å, 4 Mn at 2.62 Å and 6 Ga at 3.02 Å", "Cr": "4 Nb at 2.62 Å, 4 Ga at 2.62 Å and 6 Mn at 3.02 Å", "Mn": "4 Ga at 2.62 Å, 4 Nb at 2.62 Å and 6 Cr at 3.02 Å", "Ga": "4 Cr at 2.62 Å, 4 Mn at 2.62 Å and 6 Nb at 3.02 Å"}, "lowest_mixture_of_other_formulas": [{"formula": "Nb3Ga2", "space_group": "P4/mbm", "share_of_atoms": 0.417, "formation_energy_eV_per_atom": -0.449, "structure_is_from": "the Materials Project"}, {"formula": "Mn3Ga", "space_group": "I4/mmm", "share_of_atoms": 0.333, "formation_energy_eV_per_atom": -0.172, "structure_is_from": "the Materials Project"}, {"formula": "Cr", "share_of_atoms": 0.25}], "energy_above_that_mixture_meV_per_atom": 126}, "notes_on_the_results": {"notes": ["The states at the Fermi level are averaged over about 0.1 eV. Its bands overlap so little that this average may be what gives it most of them, so they and the Sommerfeld coefficient are only rough.", "The formation energy is relative to bcc Nb, antiferromagnetic bcc Cr, antiferromagnetic δ-Mn (lower in r²SCAN than its usual form) and α-Ga.", "Any gap is under 0.05 eV, as the valence and conduction bands touch or nearly do. They are at most 0.01 eV apart."]}, "run_times": {"relaxation_and_ground_state": ["The learned potential PET-OMat, first guess at the structure, which DFT may not use (4 atoms): 7 s on 4 vCPUs (AMD EPYC).", "r²SCAN single point, 4 runs (4 atoms, spin-polarised): from 5 s (6×6×6 k-mesh) to 14 s (9×9×9 k-mesh, light settings) on 4 vCPUs (AMD EPYC), summing to 32 s.", "r²SCAN relaxation, 2 runs (4 atoms, spin-polarised): 6 s (7×7×7 k-mesh, 5 steps) and 11 s (9×9×9 k-mesh, 2 steps) on 4 vCPUs (AMD EPYC).", "r²SCAN relaxation (8 atoms, 392 k-points, spin-polarised, 7 steps): 14 s on 16 vCPUs (AMD EPYC).", "r²SCAN single point, 16 runs: from 6 s (4 atoms, 7×7×7 k-mesh, light settings) to 57 s (16 atoms, 128 k-points, spin-polarised, light settings) on 4 vCPUs (AMD EPYC), summing to 4.4 min.", "r²SCAN single point (8 atoms, 864 k-points, spin-polarised): 12 s on 16 vCPUs (AMD EPYC).", "r²SCAN single point with band energies, 5 runs (4 atoms, 9×9×9 k-mesh, spin-polarised): from 5 s (bands at 10 k-points) to 27 s (bands at 417 k-points) on 4 vCPUs (AMD EPYC), summing to 60 s.", "Together these used 32 vCPU-minutes."]}}